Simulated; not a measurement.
{"material": "amorphous Ti₆₀Si₂₀La₁₄Hf₆ oxide", "nominal_atomic_percent": {"Hf": 2.05, "La": 4.78, "O": 65.87, "Si": 6.83, "Ti": 20.48}, "how_its_cells_were_made": "The learned potential PET-MAD-S 1.6 cooled 6 melts of about 99 atoms (starting temperature 2900 to 3600 K) at 64 to 79 K/ps, with its pressure corrected to DFT's, to 45% of their starting temperature, and then to 300 K in a few ps. VASP, in r²SCAN+rVV10 without spin, then relaxed each glass's atoms and volume at 0 K. Springs kept the hot anions from pairing. So fast a quench leaves more disorder than a real glass has, and the composition may really crystallise or unmix.", "cell": "Number 1 of 6. One cell's values scatter about the glass's.", "atoms_in_the_cell": {"Hf": 2, "La": 4, "O": 64, "Si": 7, "Ti": 20}, "structure": {"method": "A learned potential's quench, last relaxed in r²SCAN+rVV10 by our DFT code.", "cubic_cell_side_angstrom": 10.46, "positions_angstrom": {"Hf": [[5.17, 4.21, 0.79], [10.23, 2.02, 7.27]], "La": [[6.84, 1.52, 5.8], [4.12, 8.26, 5.09], [9.96, 5.99, 6.94], [0.22, 8.56, 9.96]], "O": [[4.17, 2.48, 5.11], [1.61, 2.05, 5.92], [3.56, 5.37, 8.92], [4.86, 8.53, 1.43], [3.77, 3.51, 2.61], [0.55, 3.83, 7.85], [9.2, 6.52, 0.09], [6.29, 2.88, 1.72], [9.26, 7.89, 8.14], [3.09, 4.12, 6.92], [7.7, 3.39, 4.2], [2.81, 0.31, 4.1], [8.32, 5.28, 8.28], [1.13, 6.88, 1.05], [5.25, 9.33, 8.49], [9.56, 8.11, 5.66], [10.27, 10.33, 1.4], [1.79, 8.61, 5.3], [3.47, 3.21, 0.13], [1.32, 4.47, 0.01], [1.38, 6.88, 8.35], [4.55, 5.74, 5.17], [7.66, 0.11, 7.84], [7.98, 9.97, 4.5], [2.39, 4.28, 4.56], [3.14, 10.04, 6.92], [6.17, 8.07, 3.73], [6.95, 8.03, 6.54], [6.89, 5.03, 10.41], [0.28, 10.12, 3.92], [9.28, 8.15, 3.06], [5.39, 0.63, 0.27], [9.88, 1.14, 9.13], [0.42, 2.21, 2.66], [0.71, 6.33, 4.51], [8.49, 1.44, 2.51], [5.59, 0.87, 3.22], [9.09, 5.14, 2.49], [6.01, 4.43, 7.2], [8.46, 9.46, 9.87], [7.94, 6.19, 4.83], [3.87, 5.74, 1.32], [5.0, 1.39, 7.77], [3.21, 0.1, 9.74], [5.63, 3.12, 9.52], [7.11, 7.05, 1.55], [8.23, 2.68, 7.64], [6.81, 7.43, 9.45], [10.28, 4.0, 4.81], [9.48, 3.61, 0.55], [0.39, 0.09, 6.97], [9.3, 1.67, 5.42], [1.17, 4.66, 2.43], [5.8, 5.17, 2.86], [5.44, 10.12, 5.91], [2.6, 2.24, 8.53], [7.26, 9.66, 1.89], [3.23, 7.86, 9.94], [1.1, 1.95, 0.32], [3.91, 7.17, 7.32], [3.14, 6.95, 3.3], [2.87, 1.38, 1.92], [7.89, 1.45, 0.02], [2.18, 9.14, 1.82]], "Si": [[4.68, 10.33, 7.32], [7.55, 6.5, 0.07], [8.37, 0.5, 9.25], [6.32, 8.34, 2.13], [2.8, 3.12, 5.68], [2.96, 6.89, 8.65], [0.94, 4.83, 4.02]], "Ti": [[9.39, 2.59, 3.91], [4.2, 1.81, 9.46], [9.79, 1.87, 0.82], [4.03, 5.25, 3.35], [7.62, 8.56, 8.25], [1.98, 3.1, 1.4], [1.47, 0.18, 2.43], [0.25, 8.13, 4.34], [7.59, 5.09, 3.48], [1.69, 10.42, 5.8], [6.67, 1.19, 1.59], [7.22, 3.95, 8.54], [8.95, 9.94, 2.91], [4.49, 9.48, 10.18], [10.29, 5.26, 1.02], [4.0, 1.6, 3.41], [2.85, 7.32, 1.47], [7.74, 8.12, 4.96], [4.51, 5.35, 6.95], [2.13, 3.92, 8.85]]}}, "density": {"method": "The volume that VASP's r²SCAN+rVV10 gave after the learned potential's quench.", "known_error": "It was 4% from the measured density (root mean square) in 45 oxide glasses and dense films.", "g_per_cm3": 4.48}, "thermal_conductivity": {"method": "Calculated by the harmonic theory of Allen and Feldman, in r²SCAN+rVV10 without spin, by our plane-wave PAW DFT code. That relaxed the cell's atoms again at its volume, to 0.003 eV/Å, and found its force constants by perturbation theory, at 500 eV and Γ. They were interpolated to 4×4×4 wavevectors, with the long-ranged forces of the Born charges. A mode's diffusivity sums its couplings to the others by the heat flux, and we gave that sum's delta function a Gaussian's standard deviation of 1.3 meV, which is four spacings of the lower half of the modes. The modes have Bose–Einstein statistics, and the structure is frozen at every temperature. Anharmonicity, the long free paths of sound waves, any electrons' heat and a film's interfaces are left out.", "known_error": "It usually reads low, and it failed its check on films. For about 55 bulk oxide glasses at room temperature, it gave a median 0.8 of the measured value, and 0.65 to 1.1 for eight in ten. About a quarter of those were measured as diffusivities, which we multiplied by our own heat capacities. For 19 oxide and nitride films the median was 0.8 too, but that range was 0.5 to 1.6, and it predicted the changes between one laboratory's films no better than assuming none. In–Zn and In–Ga–Zn oxides read 0.45 to 0.75, and no oxide of Hf or Zr could be checked. Other temperatures are nearly unchecked, and the cold values can be much lower still, as Si₃N₄'s was at 100 K.", "at_300_k_w_per_m_k": 0.967, "along_x_y_and_z_at_300_k_w_per_m_k": [0.954, 1.08, 0.864], "by_temperature_w_per_m_k": {"100 K": 0.442, "150 K": 0.64, "200 K": 0.785, "250 K": 0.89, "300 K": 0.967, "400 K": 1.07, "500 K": 1.12, "600 K": 1.16}}, "dielectric_response": {"method": "Perturbation theory in r²SCAN+rVV10 by our DFT code, on a shifted 2×2×2 mesh, with the ions' part from the harmonic modes at Γ. One soft mode can dominate that part in a cell.", "known_error": "These weren't themselves checked against measurements. In 356 oxide cells both constants were a median 2% above those of a method in VASP, whose static constant erred by about 25% against measured oxides. That one was 1.6 to 1.8 times too high for five of nine films with much La or Zr, and only 0.4 to 0.6 of the four highest measured constants, those of Nb₂O₅, SrTa₂O₆, LaLuO₃ and a bismuth borate.", "electronic_dielectric_constant": 4.56, "static_dielectric_constant": 20.4, "mean_born_charges_e": {"Hf": 5.27, "La": 4.54, "O": -2.36, "Si": 3.62, "Ti": 4.84}}, "run_times": ["r²SCAN+rVV10 relaxation, perturbation theory with a field and Allen–Feldman sums in our DFT code (97 atoms): 467 s on 16 vCPUs (AMD EPYC)."]}